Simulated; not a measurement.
{"material": "amorphous La₄₅Al₃₉Hf₁₆ oxide", "nominal_atomic_percent": {"Al": 15.12, "Hf": 6.2, "La": 17.44, "O": 61.24}, "how_its_cells_were_made": "The learned potential PET-MAD-S 1.6 cooled 6 melts of about 98 atoms (starting temperature 3400 to 4100 K) at 75 to 91 K/ps, with its pressure corrected to DFT's, to 45% of their starting temperature, and then to 300 K in a few ps. VASP, in r²SCAN+rVV10 without spin, then relaxed each glass's atoms and volume at 0 K. Springs kept the hot anions from pairing. So fast a quench leaves more disorder than a real glass has, and the composition may really crystallise or unmix.", "cell": "Number 6 of 6. One cell's values scatter about the glass's.", "atoms_in_the_cell": {"Al": 15, "Hf": 6, "La": 17, "O": 60}, "structure": {"method": "A learned potential's quench, last relaxed in r²SCAN+rVV10 by our DFT code.", "cubic_cell_side_angstrom": 11.173, "positions_angstrom": {"Al": [[4.18, 1.97, 0.81], [3.47, 6.73, 6.05], [4.21, 10.17, 1.22], [9.69, 1.26, 1.52], [4.05, 5.83, 10.53], [5.93, 9.53, 5.29], [4.11, 2.28, 8.83], [0.46, 1.99, 4.12], [9.63, 5.88, 0.15], [9.38, 7.16, 6.09], [4.42, 4.66, 2.37], [9.56, 4.04, 2.53], [6.9, 3.33, 4.36], [9.88, 9.7, 0.21], [7.35, 1.98, 8.43]], "Hf": [[11.05, 9.13, 8.41], [3.57, 3.71, 5.87], [5.84, 1.09, 6.1], [6.83, 6.49, 4.51], [9.3, 7.59, 2.57], [1.81, 8.15, 10.88]], "La": [[9.64, 3.85, 6.07], [9.97, 2.89, 9.72], [7.0, 3.15, 0.65], [3.95, 7.54, 2.73], [1.33, 3.99, 0.79], [7.04, 10.52, 2.56], [6.51, 5.18, 7.73], [9.4, 11.16, 5.76], [1.24, 5.32, 8.34], [0.98, 5.93, 4.12], [0.89, 9.84, 2.92], [1.47, 0.4, 10.65], [3.51, 1.08, 3.71], [1.48, 1.4, 7.05], [7.65, 9.33, 8.03], [4.0, 9.39, 8.71], [6.62, 7.22, 0.12]], "O": [[0.05, 3.39, 7.73], [9.53, 9.43, 9.63], [4.64, 2.64, 10.47], [5.44, 11.02, 4.42], [3.17, 3.42, 7.81], [10.65, 1.83, 5.58], [3.29, 7.68, 7.45], [2.54, 5.03, 10.36], [5.03, 0.52, 1.33], [1.64, 9.68, 9.1], [2.26, 5.32, 6.06], [7.69, 7.07, 6.76], [0.54, 7.42, 9.41], [10.94, 11.06, 7.65], [10.05, 5.67, 1.95], [9.87, 3.01, 1.12], [10.62, 5.98, 6.46], [3.82, 1.42, 6.13], [7.29, 7.39, 2.66], [6.29, 8.7, 9.54], [10.12, 0.37, 0.08], [5.42, 7.94, 4.87], [1.43, 0.38, 4.55], [5.68, 2.3, 7.9], [9.92, 8.71, 6.75], [0.45, 9.49, 0.51], [3.23, 10.01, 2.69], [9.21, 9.61, 1.93], [8.23, 3.44, 7.95], [7.34, 4.67, 5.44], [7.97, 1.2, 1.84], [4.91, 3.05, 2.0], [7.68, 0.57, 7.43], [10.82, 5.0, 10.42], [3.17, 0.8, 8.85], [10.85, 3.68, 3.68], [4.77, 5.46, 6.17], [5.23, 2.88, 4.8], [8.06, 5.14, 11.06], [7.73, 1.89, 10.09], [7.54, 1.83, 5.11], [10.8, 0.98, 2.85], [3.65, 7.53, 10.34], [5.59, 10.2, 6.89], [5.54, 5.62, 9.66], [8.92, 6.67, 4.45], [5.5, 9.0, 1.42], [2.51, 1.77, 1.31], [2.73, 4.92, 2.74], [9.25, 7.59, 0.42], [5.45, 5.47, 3.51], [10.95, 8.03, 3.65], [1.88, 7.46, 1.57], [7.66, 9.71, 4.96], [0.98, 2.54, 10.23], [2.69, 7.42, 4.6], [2.02, 2.88, 4.77], [4.75, 5.75, 1.0], [7.88, 3.83, 2.96], [3.12, 9.89, 11.11]]}}, "density": {"method": "The volume that VASP's r²SCAN+rVV10 gave after the learned potential's quench.", "known_error": "It was 4% from the measured density (root mean square) in 45 oxide glasses and dense films.", "g_per_cm3": 5.71}, "thermal_conductivity": {"method": "Calculated by the harmonic theory of Allen and Feldman, in r²SCAN+rVV10 without spin, by our plane-wave PAW DFT code. That relaxed the cell's atoms again at its volume, to 0.003 eV/Å, and found its force constants by perturbation theory, at 500 eV and Γ. They were interpolated to 4×4×4 wavevectors, with the long-ranged forces of the Born charges. A mode's diffusivity sums its couplings to the others by the heat flux, and we gave that sum's delta function a Gaussian's standard deviation of 1.1 meV, which is four spacings of the lower half of the modes. The modes have Bose–Einstein statistics, and the structure is frozen at every temperature. Anharmonicity, the long free paths of sound waves, any electrons' heat and a film's interfaces are left out.", "known_error": "It usually reads low, and it failed its check on films. For about 55 bulk oxide glasses at room temperature, it gave a median 0.8 of the measured value, and 0.65 to 1.1 for eight in ten. About a quarter of those were measured as diffusivities, which we multiplied by our own heat capacities. For 19 oxide and nitride films the median was 0.8 too, but that range was 0.5 to 1.6, and it predicted the changes between one laboratory's films no better than assuming none. In–Zn and In–Ga–Zn oxides read 0.45 to 0.75, and no oxide of Hf or Zr could be checked. Other temperatures are nearly unchecked, and the cold values can be much lower still, as Si₃N₄'s was at 100 K.", "cautions": ["Some of these results are doubtful; see the notes after them."], "at_300_k_w_per_m_k": 0.755, "along_x_y_and_z_at_300_k_w_per_m_k": [0.763, 0.784, 0.719], "by_temperature_w_per_m_k": {"100 K": 0.397, "150 K": 0.536, "200 K": 0.636, "250 K": 0.706, "300 K": 0.755, "400 K": 0.817, "500 K": 0.851, "600 K": 0.872}, "notes_on_the_results": {"cautions": ["In this cell, the Bragg reflections are near or over our limit for a glass, so there may be some crystalline order.", "In this cell, some interpolated modes away from Γ are imaginary, and are left out."]}}, "dielectric_response": {"method": "Perturbation theory in r²SCAN+rVV10 by our DFT code, on a shifted 2×2×2 mesh, with the ions' part from the harmonic modes at Γ. One soft mode can dominate that part in a cell.", "known_error": "These weren't themselves checked against measurements. In 356 oxide cells both constants were a median 2% above those of a method in VASP, whose static constant erred by about 25% against measured oxides. That one was 1.6 to 1.8 times too high for five of nine films with much La or Zr, and only 0.4 to 0.6 of the four highest measured constants, those of Nb₂O₅, SrTa₂O₆, LaLuO₃ and a bismuth borate.", "electronic_dielectric_constant": 3.69, "static_dielectric_constant": 17.6, "mean_born_charges_e": {"Al": 2.71, "Hf": 4.49, "La": 4.03, "O": -2.27}}, "run_times": ["r²SCAN+rVV10 relaxation, perturbation theory with a field and Allen–Feldman sums in our DFT code (98 atoms): 673 s on 16 vCPUs (AMD EPYC)."]}